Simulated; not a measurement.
{"formula": "Na6PtAs2", "space_group": "R-3m", "property": "spin–orbit splittings at the band edges", "method": {"name": "r²SCAN with spin–orbit coupling", "program": "dft", "known_error": "In our tests on 11 semiconductors with no atom heavier than tellurium, r²SCAN's split-off energies were typically 5% under the measured ones (in Carrier and Wei, arXiv:cond-mat/0403409), while its gaps are usually too narrow, and its spin splittings have had only one test against measurement (Sakano et al., arXiv:1205.3005)."}, "notes": ["The bands, and so the gap, were made self-consistent with spin–orbit coupling, with no atom moved.", "The crystal has an inversion, which with time reversal keeps every level twofold, so no band's spins are split.", "Coordinates of k are in the reciprocal axes of the conventional cell.", "The remaining notes are on the crystal's structure and ground state.", "The ground state's two gaps alone don't show whether spin–orbit coupling has inverted the bands.", "With spin–orbit coupling a gap in r²SCAN is usually too narrow, unless the bands are inverted, so it needn't be nearer the real one than the gap without."], "caution": "Some of these results are doubtful; see the notes after them.", "structure": {"cell": {"a": 5.012, "c": 28.007}, "sites": [["Na", "6c", 0, 0, 0.1927], ["Na", "6c", 0, 0, 0.3005], ["Na", "6c", 0, 0, 0.4157], ["Pt", "3a", 0, 0, 0], ["As", "6c", 0, 0, 0.0886]], "relaxed_in": "r²SCAN", "starting_structure": "a calculated one from the Alexandria database"}, "values": {"r²SCAN_gap_without_the_coupling_eV": 0.26, "r²SCAN_gap_with_the_coupling_eV": 0.07, "valence_top_at": "zone-boundary point k = (0, 0, 1.5)", "conduction_bottom_at": "near k = (0.5, 0, 0.29)", "valence_spin_splitting_meV": 0, "valence_spin_splitting_coefficient_α_eV_Å": 0, "conduction_spin_splitting_meV": 0, "conduction_spin_splitting_coefficient_α_eV_Å": 0}, "ground_state": {"method": "r²SCAN", "program": "dft", "energy_above_hull_meV_per_atom": 18, "magnetic_order": "none"}, "notes_on_the_results": {"notes": ["In so narrow a gap the coupling may have inverted the bands, which this calculation doesn't check.", "Without the coupling, neither edge is a threefold level that lies clear of the other bands, so no split-off energy is given.", "The remaining notes are on the crystal's structure and ground state.", "In r²SCAN, a gap as narrow as this crystal's is often half the real one, or less."]}, "run_times": {"this_property": ["r²SCAN+SOC single point with band energies (9 atoms, 81 k-points, with a search for the band edges over many further k-points): 4 s on 16 vCPUs (AMD EPYC)."]}}